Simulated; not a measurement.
{"formula": "Hg3BeSe4", "space_group": "I-42m", "property": "lattice thermal conductivity", "of": {"temperature_K": 600}, "method": {"name": "the phonons' Boltzmann equation with three-phonon, four-phonon and isotope scattering, and wave-like tunnelling between branches, on forces from r²SCAN+rVV10", "program": "The DFT code, phono3py 4.13 and FourPhonon 1.3, with our own scripts for the force constants", "known_error": "In our tests near 300 K, some in PBEsol, crystals that were too anharmonic for this method or had imaginary modes came out at 0.3 to 4 times the measured value."}, "notes": ["Hg and Be are ordered here on sites with like surroundings, over which a real sample may mix them at random. The conductivity is the ordered model's. Scattering by disorder is left out, so the disordered alloy's may be several times lower, above all where it mixes unlike masses.", "An element's sites are numbered in the order in which the structure lists them.", "Wavevectors q are in the reciprocal axes of the conventional cell.", "The values leave out spin–orbit coupling."], "caution": "Some of these results are doubtful; see the notes after them.", "values": {"conductivity_W_per_m_K": null}, "structure": {"cell": {"a": 5.894, "c": 11.666}, "sites": [["Hg", "2a", 0, 0, 0], ["Hg", "4d", 0, 0.5, 0.25], ["Be", "2b", 0, 0, 0.5], ["Se", "8i", 0.2191, 0.2191, 0.3886]], "relaxed_in": "r²SCAN+rVV10", "starting_structure": "a calculated one from the Alexandria database"}, "ground_state": {"method": "r²SCAN+rVV10", "program": "dft", "energy_above_hull_meV_per_atom": 38, "magnetic_order": "none"}, "notes_on_the_results": {"notes": ["The conductivity isn't settled, since in displacements as large as thermal motion's at 600 K the cubic forces are 35.5% of the harmonic ones, and we trust force constants of the lattice at rest only up to 30%. The fitted force constants give no imaginary phonon.", "Its phonons' widths are on average 25.7% of their frequencies, counting none as over 100%, where we trust this perturbation theory only up to 8%. Without four-phonon scattering, whose calculated rates are unsure once they are so high, the mean width would be 12.0%. The solution itself came to 0.27 W/(m K), as a mean over directions. That and the figures below may be far off, and count as no values. In our tests, crystals that were too anharmonic mostly came out at 0.4 to 0.9 times their measured conductivities, but CuI at 4 times. The force constants were fitted to the forces in 140 randomly displaced supercells, without the long-range forces of Born charges, for which the crystal's gap in r²SCAN+rVV10 is too narrow.", "By direction, the solution came to 0.29 W/(m K) in the plane of a and b, and 0.25 along c.", "The heat capacity is 1.61 MJ/(m³ K). In displacements as large as classical thermal motion's, the cubic forces are 35% of the harmonic ones. The strongest bonds set that figure, which says little of a loosely held atom. Over all the modes, most of which carry little heat, the phonons' widths are on average 25.7% of their frequencies, and would be 12.0% without four-phonon scattering. Four-phonon collisions make 61% of the scattering of those that carry the heat.", "Half of the heat is carried by phonons below 34 cm⁻¹, and nine tenths below 128, in a spectrum that reaches 466 and whose widest gap runs from 199 to 440. Half is carried by free paths of over 1.7 nm, in modes that hold 0.99% of the heat capacity. Half is carried by phonons that are faster than 1.1 km/s, and half by those that live longer than 1.1 ps. These medians follow whichever modes still carry the heat, so more scattering can raise them.", "By frequency, in steps of 20 cm⁻¹ from zero, the shares of the heat are 38, 15, 16, 19, 0, 0, 3, 2 and 3%, with 4% above 180. By branch, counted from the lowest at each wavevector, the first 6 carry 19, 19, 3, 2, 4 and 11%, and the other 18 together 42%.", "These are the 8 modes with the largest shares of the heat on this mesh of 1,210 wavevectors, each with its number of equivalent wavevectors, its frequency, speed and lifetime, and their joint share: branch 2 at q = (1/11, 0, 0), ×4, 10 cm⁻¹, 1.7 km/s, 15 ps, 6.3%; branch 1 at q = (1/11, 0, 0), ×4, 8 cm⁻¹, 1.5 km/s, 14 ps, 4.2%; branch 1 at q = (1/11, 0, 1/5), ×8, 9 cm⁻¹, 1.0 km/s, 12 ps, 3.2%; branch 1 at q = (1/11, 1/11, 0), ×4, 9 cm⁻¹, 1.1 km/s, 19 ps, 3.0%; branch 2 at q = (1/11, 0, 1/5), ×8, 13 cm⁻¹, 1.3 km/s, 5.7 ps, 2.6%; branch 1 at q = (1/11, 1/11, 1/5), ×8, 12 cm⁻¹, 1.1 km/s, 9.8 ps, 2.5%; branch 9 at q = (2/11, 1/11, 2/5), ×16, 62 cm⁻¹, 1.9 km/s, 1.6 ps, 2.0%; branch 2 at q = (1/11, 1/11, 0), ×4, 12 cm⁻¹, 1.6 km/s, 6.4 ps, 2.0%. The modes nearest Γ also stand for the longer waves that the mesh misses, so their shares, and those of the lowest frequencies, depend on the mesh. The four-phonon rates are sampled at random, so the lifetime and share of a mode that is scattered mostly that way can be far off.", "It would be 113% higher without four-phonon scattering, the same with one isotope of each element, and the same by relaxation times, which treat every collision as resisting the flow. Tunnelling between modes gives 69% of it, or 0.19 W/(m K), which is left out of the shares of the heat above. Our own correction for the longest sound waves, which phono3py's mesh samples poorly, gives 4% of the conductivity. In grains of 100 nm, whose walls scatter every phonon, it is 0.27 W/(m K), or 100% as much. Of the heat in those grains, tunnelling aside, half is carried below 39 cm⁻¹ and nine tenths below 130, and the lowest three branches carry 38%. With the bulk crystal's tunnelling, the conductivity within such a grain is 0.28 W/(m K) along a, 0.28 along b and 0.25 along c. Tunnelling isn't calculated again for the mean values without four-phonon scattering, with one isotope of each element and in grains, but is held at 0.19 W/(m K).", "By the fitted force constants, the lowest optical mode at Γ is 18 cm⁻¹, moving the atoms mostly perpendicular to c, with 83% of its kinetic energy on Hg (45% on Hg1 and 38% on Hg2) and 17% on Se; and the lowest mode of the waves that double the cell, at the zone-boundary point q = (0, 0, 1), is 17 cm⁻¹, moving the atoms mostly perpendicular to c, with 83% of its kinetic energy on Hg (53% on Hg1 and 30% on Hg2) and 17% on Se. Under 40 cm⁻¹ the fit can be off by tens of cm⁻¹, and can hide a weak instability.", "At 600 K its phonons are strongly damped. Heat then also shifts their frequencies, which is left out, and can change the value by a third or more.", "A separate calculation of its harmonic spectrum, by frozen waves, found no imaginary mode at its own wavevectors.", "The remaining notes are on the crystal's structure and ground state.", "In r²SCAN+rVV10, a gap as narrow as this crystal's is often half the real one, or less."]}, "run_times": {"this_property": ["Drawing of randomly displaced supercells: 1 s on 4 vCPUs (Intel Xeon).", "r²SCAN+rVV10 single point, 144 runs: from 17 s (24 atoms, 45 k-points) to 88 s (40 atoms, 60 k-points) on 16 vCPUs, summing to 79 min.", "phono3py and FourPhonon, phonon Boltzmann transport with three-phonon scattering and randomly sampled four-phonon processes, after a fit of force constants to given forces (8 atoms, 1,210 three-phonon q-points): 2.6 min on 16 vCPUs (Intel Xeon).", "Together these used 22 vCPU-hours."]}}